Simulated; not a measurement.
{"formula": "Na2AuSb", "space_group": "Cmcm", "property": "point defect", "of": {"defect": "Ba on Au's site"}, "method": {"name": "HSE06 supercell at one k-point, with the atoms held where r²SCAN+rVV10 left them after a search in PBEsol, and corrected for its size", "program": "VASP 6.6.1, with our DFT code for the band gap and the permittivities, and pydefect 0.10.1 for the correction"}, "notes": ["Charges from +1 to −1 were calculated, in a supercell of 48 atoms whose images lie 10.9 Å apart. There, at one mean-value k-point, away from Γ, VASP relaxed twelve defect structures with PBEsol, and then, with r²SCAN+rVV10, the best at each charge that the defect held. A relaxation stops, often at its first step in the second functional, once it is predicted to gain under 4 meV more in the first or 8 meV in the second, and that gain is counted. One that runs out of steps may have up to 50 meV left. The size correction (after Kumagai and Oba) uses a static permittivity of 11 to 29 by axis.", "Only the nearest neighbours are listed, so longer bonds may be left out.", "A shallow level's depth isn't the hybrid's own, since the model takes its mass and permittivity from the study in r²SCAN.", "The remaining notes are on the crystal's structure and ground state.", "Without spin–orbit coupling, a narrow gap in r²SCAN+rVV10 of a compound of Sb, Te, Hg or Tl can be too wide as well as too narrow.", "With spin–orbit coupling a gap in r²SCAN+rVV10 is usually too narrow, so it needn't be nearer the real one than the gap without."], "caution": "Some of these results are doubtful; see the notes after them.", "structure": {"cell": {"a": 9.181, "b": 7.519, "c": 5.82}, "sites": [["Na", "8g", 0.1784, 0.3365, 0.25], ["Au", "4a", 0, 0, 0], ["Sb", "4c", 0, 0.7019, 0.25]], "relaxed_in": "r²SCAN+rVV10", "starting_structure": "a measured one from the Crystallography Open Database"}, "values": {"host_band_gap_eV": 0.67, "stable_charges": [1, 0], "further_charges_may_be_stable": true, "transition_levels": [{"charges": "+1/0", "above_valence_band_eV": 0.67, "below_conduction_band_eV": 0.0, "kind": "shallow donor"}]}, "ground_state": {"method": "r²SCAN+rVV10", "program": "our DFT code", "energy_above_hull_meV_per_atom": 0, "magnetic_order": "none"}, "notes_on_the_results": {"notes": ["VASP then ran HSE06 on two of the defect's structures and on the perfect cell, with the atoms held. Those are the states that were stable in r²SCAN or might become so, and the hybrid hasn't tested any other charge. The valence-band top is the perfect cell's highest level, moved by r²SCAN's step from its k-point to the true top, and the gap of 0.7 eV is HSE06's by our DFT code. These values leave out spin–orbit coupling, which narrows the ground state's gap by 0.15 eV.", "As the Fermi level rises through the gap, the defect's charge goes from +1 to 0. (+1/0) is shallow: no deeper state of its electron was found, and a hydrogen-like model with a calculated band mass of 0.25 free-electron masses binds it by under 0.01 eV. No negative state was found to be stable in the gap.", "Counting from the valence-band top, the study from r²SCAN+rVV10's energies, in the same gap, has (+1/0) shallow, under 0.01 eV from the conduction-band bottom by a hydrogen-like model.", "At a charge of +1, it has 4 Na at 3.12 to 3.63 Å, 2 Au at 3.25 to 3.43 Å and 4 Sb at 3.28 to 3.68 Å, where Au had 2 Sb at 2.67 Å, 2 Au at 2.91 Å and 2 Na at 3.35 Å, and lies 1.6 Å off the site, and 2 Na atoms have moved 0.8 to 1.0 Å away from the defect's site.", "At a charge of −1 the extra electrons spread widely from each of the search's usual starting structures that settled in PBEsol, whose conduction band lies too low. So four distorted starting structures were relaxed again at a k-point where that band lies 0.23 eV higher. None gave a settled structure with those electrons localised in the gap. A DX centre isn't ruled out."], "on_the_method": {"known_error": "Twenty donors' levels were 0.13 eV from measured ones on average, but the eight deeper than 0.1 eV were 0.3 off and the worst 1.2."}}, "run_times": {"this_property": ["Our DFT code, r²SCAN single point, 2 runs (8 atoms): 9 s (48 k-points) and 17 s (192 k-points) on 4 vCPUs (Intel Xeon).", "Our DFT code, r²SCAN single point with band energies, 2 runs (8 atoms, 120 k-points): 19 s (bands at 64 k-points) and 23 s (bands at 118 k-points) on 4 vCPUs (AMD EPYC).", "Our DFT code, HSE06 single point with band energies (8 atoms, 105 k-points, bands at 7 k-points): 1.9 min on 16 vCPUs (AMD EPYC).", "Our DFT code, r²SCAN single point with band energies (8 atoms, 108 k-points, bands at 4 k-points): 11 s on 4 vCPUs (AMD EPYC).", "Our DFT code, r²SCAN DFPT Γ-point phonons, permittivity and Born charges with their ground state (8 atoms, 192 k-points, 1,200-point k-mesh for the density and further k-points of its own for the field's response): 1.8 min on 16 vCPUs (AMD EPYC).", "pydefect, finite-size charge corrections, 11 runs: 2 to 3 s each on 4 vCPUs (Intel Xeon), summing to 27 s.", "Its runs, timed or not, include those on the perfect crystal, and the semilocal search for the defect's structures."]}}